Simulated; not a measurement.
{"formula": "C11H11FO2", "space_group": "P2_1", "property": "spin–orbit splittings at the band edges", "method": {"name": "r²SCAN with spin–orbit coupling", "program": "dft", "known_error": "In our tests on 11 semiconductors with no atom heavier than tellurium, r²SCAN's split-off energies were typically 5% under the measured ones (in Carrier and Wei, arXiv:cond-mat/0403409), while its gaps are usually too narrow, and its spin splittings have had only one test against measurement (Sakano et al., arXiv:1205.3005)."}, "notes": ["The bands, and so the gap, were made self-consistent with spin–orbit coupling, with no atom moved.", "Coordinates of k are in the reciprocal axes of the conventional cell.", "The remaining notes are on the crystal's structure and ground state.", "In a crystal of molecules, the gap in r²SCAN+rVV10 was typically 35 to 45% narrower than by G₀W₀ in our tests."], "structure": {"cell": {"a": 9.22, "b": 4.636, "c": 10.818, "beta": 113.47}, "sites": [["C", "2a", 0.0892, 0, 0.2516], ["C", "2a", 0.1109, 0.1929, 0.3716], ["C", "2a", 0.1679, 0.9835, 0.0537], ["C", "2a", 0.1914, 0.095, 0.1801], ["C", "2a", 0.2443, 0.4181, 0.6613], ["C", "2a", 0.2623, 0.0742, 0.9896], ["C", "2a", 0.2852, 0.2544, 0.4479], ["C", "2a", 0.3131, 0.2956, 0.2389], ["C", "2a", 0.3276, 0.4361, 0.5718], ["C", "2a", 0.3815, 0.2756, 0.0457], ["C", "2a", 0.4068, 0.3862, 0.1718], ["H", "2a", 0.0348, 0.4956, 0.8193], ["H", "2a", 0.0467, 0.3958, 0.339], ["H", "2a", 0.0653, 0.0865, 0.4384], ["H", "2a", 0.0753, 0.8261, 0.006], ["H", "2a", 0.1212, 0.7783, 0.2865], ["H", "2a", 0.1456, 0.2701, 0.6378], ["H", "2a", 0.3069, 0.4737, 0.7668], ["H", "2a", 0.351, 0.0505, 0.477], ["H", "2a", 0.4503, 0.5063, 0.6147], ["H", "2a", 0.4538, 0.3416, -0.0073], ["H", "2a", 0.5007, 0.5402, 0.2207], ["O", "2a", 0.2177, 0.657, 0.5705], ["O", "2a", 0.3473, 0.4114, 0.3634], ["F", "2a", 0.2387, 0.9602, 0.8672]], "relaxed_in": "r²SCAN+rVV10", "starting_structure": "a measured one from the Crystallography Open Database"}, "values": {"r²SCAN_gap_without_the_coupling_eV": 3.79, "r²SCAN_gap_with_the_coupling_eV": 3.79, "valence_top_at": "near k = (0.5, 0.46, 0)", "conduction_bottom_at": "near k = (0, 0.17, 0.5)", "valence_spin_splitting_meV": 0, "conduction_spin_splitting_meV": 0}, "ground_state": {"method": "r²SCAN+rVV10", "program": "dft", "energy_above_hull_meV_per_atom": 254, "magnetic_order": "none"}, "notes_on_the_results": {"notes": ["Without the coupling, neither edge is a threefold level that lies clear of the other bands, so no split-off energy is given.", "Spins at the valence edge: the band's two branches lie within 1 meV of each other. The edge lies 0.057 Å⁻¹ from the zone-boundary point k = (0.5, 0.5, 0), where time reversal makes them meet, and 1.8 meV higher than the band there. That is more than the splitting, so the edge has been moved by something else, and no linear coefficient describes it.", "Spins at the conduction edge: the band's two branches lie within 1 meV of each other. The edge is a valley away from the k-points at which time reversal makes them meet, so it has no linear coefficient.", "The remaining notes are on the crystal's structure and ground state.", "Its volume ends 6% smaller than in the measured structure from which it began. The calculation leaves out thermal and zero-point expansion."]}, "run_times": {"this_property": ["r²SCAN single point, 2 runs (50 atoms): 9 s (30 k-points) and 17 s (96 k-points) on 16 vCPUs.", "r²SCAN single point with band energies, 3 runs (50 atoms, 30 k-points): from 16 s (bands at 38 k-points) to 22 s (bands at 73 k-points) on 16 vCPUs (AMD EPYC), summing to 55 s.", "r²SCAN+SOC single point with band energies (50 atoms, 30 k-points, with a search for the band edges over many further k-points): 91 s on 16 vCPUs (AMD EPYC).", "Together these used 46 vCPU-minutes."]}}